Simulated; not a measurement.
{"material": "amorphous Ge₃₅Sb₃₂S₃₃", "nominal_atomic_percent": {"Ge": 35.0, "S": 33.0, "Sb": 32.0}, "how_its_cells_were_made": "A learned potential (a NEP) cooled 6 melts of about 100 atoms (starting temperature 1200 K) at 0.7 K/ps, under 0.3 GPa, and another, PET-MAD, annealed them. VASP, in r²SCAN+rVV10 without spin, then relaxed each glass's atoms and volume at 0 K. The melts were cooled under a load, which was chosen to bring six trial glasses near their measured densities. So fast a quench leaves more disorder than a real glass has, and the composition may really crystallise or unmix.", "cell": "Number 5 of 6. One cell's values scatter about the glass's.", "atoms_in_the_cell": {"Ge": 35, "S": 33, "Sb": 32}, "structure": {"method": "A learned potential's quench, last relaxed in r²SCAN+rVV10 by our DFT code.", "cubic_cell_side_angstrom": 13.858, "positions_angstrom": {"Ge": [[2.17, 5.79, 4.27], [3.24, 6.38, 10.82], [8.2, 7.62, 8.86], [12.15, 12.44, 3.79], [8.28, 12.67, 9.81], [6.37, 11.17, 6.8], [5.58, 12.38, 12.66], [8.81, 5.99, 3.13], [2.52, 11.96, 11.56], [1.93, 5.73, 7.68], [4.1, 0.11, 1.6], [0.7, 13.56, 0.95], [1.5, 7.4, 2.48], [11.15, 6.1, 11.86], [4.12, 0.05, 4.07], [5.32, 6.17, 12.28], [1.76, 11.52, 0.09], [7.86, 9.66, 2.15], [4.51, 4.43, 0.07], [7.19, 1.88, 8.37], [7.81, 5.83, 12.13], [9.85, 1.63, 1.95], [8.73, 8.48, 5.61], [11.45, 13.22, 6.03], [5.85, 1.43, 5.16], [0.46, 4.18, 11.23], [5.39, 10.07, 10.05], [5.18, 7.43, 1.49], [7.66, 3.91, 2.33], [10.7, 4.06, 13.26], [9.49, 0.79, 5.52], [8.69, 4.14, 10.58], [0.3, 13.77, 3.35], [2.44, 3.3, 3.66], [13.54, 6.15, 12.61]], "S": [[6.4, 3.55, 4.86], [6.96, 3.97, 9.12], [5.6, 5.21, 1.98], [3.02, 7.43, 0.81], [2.95, 3.86, 6.93], [5.67, 2.65, 13.13], [7.58, 0.06, 4.55], [7.65, 6.65, 4.94], [7.38, 13.42, 13.48], [3.56, 6.96, 8.6], [7.06, 11.15, 11.24], [10.49, 7.74, 6.82], [5.87, 8.11, 13.37], [9.16, 2.05, 7.38], [4.68, 11.2, 8.29], [8.86, 7.6, 1.61], [10.9, 5.77, 3.93], [7.17, 0.72, 10.27], [3.61, 9.94, 11.36], [0.97, 6.82, 5.94], [4.21, 13.45, 11.24], [10.53, 5.28, 9.77], [7.07, 8.97, 7.08], [5.37, 1.16, 7.33], [8.55, 4.6, 0.1], [9.05, 10.13, 4.23], [5.83, 8.76, 3.08], [8.1, 12.35, 7.59], [9.57, 9.06, 10.04], [6.12, 8.03, 10.05], [2.69, 4.16, 10.93], [4.17, 6.65, 4.85], [10.25, 2.38, 4.16]], "Sb": [[11.39, 1.48, 9.76], [13.06, 6.4, 1.39], [13.52, 5.38, 8.93], [5.42, 11.54, 4.25], [2.41, 1.37, 13.76], [9.57, 2.02, 11.93], [12.99, 8.22, 9.62], [12.31, 2.45, 0.81], [1.4, 10.04, 2.92], [2.01, 3.93, 1.02], [1.94, 13.23, 5.41], [1.29, 0.85, 8.82], [11.77, 9.05, 1.29], [9.39, 8.1, 12.31], [12.15, 13.13, 13.64], [10.13, 5.3, 6.22], [12.63, 9.8, 3.99], [10.29, 12.74, 1.93], [13.65, 2.56, 3.63], [5.07, 5.11, 6.51], [11.15, 11.17, 7.7], [4.31, 11.34, 0.95], [12.87, 4.24, 6.35], [1.16, 8.09, 11.66], [6.53, 1.28, 1.15], [0.1, 10.27, 7.75], [0.41, 12.19, 9.9], [2.9, 10.48, 5.29], [13.8, 1.51, 11.33], [13.3, 10.34, 13.13], [11.01, 12.51, 10.35], [13.23, 1.4, 6.65]]}}, "density": {"method": "The volume that VASP's r²SCAN+rVV10 gave after the learned potential's quench.", "known_error": "It was about 4% under the measured density in 32 chalcogenide glasses and films.", "g_per_cm3": 4.68}, "thermal_conductivity": {"method": "Calculated by the harmonic theory of Allen and Feldman, in r²SCAN+rVV10 without spin, by our plane-wave PAW DFT code. That relaxed the cell's atoms again at its volume, to 0.003 eV/Å, and found its force constants by perturbation theory, at 300 eV and Γ. They were interpolated to 4×4×4 wavevectors. The long-ranged forces of the Born charges are left out in this cell, and the levels there are smeared by 0.05 eV. A mode's diffusivity sums its couplings to the others by the heat flux, and we gave that sum's delta function a Gaussian's standard deviation of 0.48 meV, which is four spacings of the lower half of the modes. The modes have Bose–Einstein statistics, and the structure is frozen at every temperature. Anharmonicity, the long free paths of sound waves, any electrons' heat and a film's interfaces are left out.", "known_error": "It usually reads low, and it failed its check on changes. For about 35 chalcogenide glasses and films at room temperature, it gave a median of about 0.75 of the measured value, and 0.6 to 1.15 for eight in ten. Most bulk selenides read about 0.7, as did Ge₂Sb₂Te₅, the best-measured film, while one laboratory's films and two Te-rich glasses mostly read high. It followed the changes among bulk Ge–Ga–Se glasses, but among like tellurides it did worse than assuming none. Other temperatures are unchecked, and many such glasses soften or crystallise below 600 K.", "at_300_k_w_per_m_k": 0.19, "along_x_y_and_z_at_300_k_w_per_m_k": [0.185, 0.179, 0.206], "by_temperature_w_per_m_k": {"100 K": 0.168, "150 K": 0.18, "200 K": 0.186, "250 K": 0.188, "300 K": 0.19, "400 K": 0.192, "500 K": 0.192, "600 K": 0.193}, "notes_on_the_results": {"cautions": ["Its response to a field was very uneven, or off by over 10% by the program's estimate, so it was run again without the field."]}}, "run_times": ["r²SCAN+rVV10 relaxation, perturbation theory with a field and Allen–Feldman sums in our DFT code (100 atoms): 727 s on 16 vCPUs (AMD EPYC).", "r²SCAN+rVV10 relaxation, perturbation theory and Allen–Feldman sums in our DFT code (100 atoms): 611 s on 16 vCPUs (AMD EPYC)."]}